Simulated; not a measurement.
{"formula": "Hf5Si4", "space_group": "P6_3/mcm", "property": "orbital make-up of the electronic states", "method": {"name": "r²SCAN, with Löwdin's projections of the states", "program": "our DFT code", "known_error": "In our tests on 61 crystals, our DFT code and VASP agreed within 0.05 eV on a centre and 1 point on a share nine times in ten, but another choice of orbitals often changes a share by 10 to 60% of itself, and typically moves a centre by 0.1 eV, or by 0.3 for an early metal's d and 0.7 for a metal's p."}, "notes": ["Our DFT code projects the states on free atoms' orbitals, made orthogonal by Löwdin's method, and our own script averages over energy, so counts and shares are approximate.", "A shell's centre is the mean energy of the middle 80% of its filled states, over all its element's atoms, and its marks are the means around their 10% and 90% points. Its count includes its share of the bonds, so a formally empty shell has one too.", "Energies are from the Fermi level, and states are counted down to −17 eV. A shell may have gaps between its marks, so its centre is a mean and needn't be a level. Weight in a distant band can pull a mark far out, and the centre too.", "Densities of states are of both spins, and are converged to about 5%, except beside narrow peaks and in dips. Those at the Fermi level are averaged over about 0.1 eV, so beside a steep edge they take in its tail.", "The rest of the states lies in shells that aren't named, such as most elements' outer s, or in no orbital, as between the atoms. Most metals' empty p shells aren't projected on, so their neighbours' counts and shares take in part of that weight.", "These states are calculated without spin–orbit coupling, which would split Hf 5d."], "caution": "The crystal's structure or ground state is in some doubt; see the notes after the results.", "values": {"filled_shells": {"Hf 5d": {"electrons_per_atom": 3.2, "centre_eV": -2.37, "lower_mark_eV": -6.8, "upper_mark_eV": -0.4}, "Si 3p": {"electrons_per_atom": 2.9, "centre_eV": -3.08, "lower_mark_eV": -6.0, "upper_mark_eV": -1.1}}, "states_at_the_fermi_level_per_eV_per_atom": 0.36, "mean_states_per_eV_per_atom_in_ranges_from_the_fermi_level": {"−1.5 to 0 eV": 0.65, "−0.3 to 0 eV": 0.4, "0 to 0.3 eV": 0.35, "0 to 1.5 eV": 0.35}, "shares_at_the_fermi_level_percent": {"Hf 5d": 78, "Si 3p": 16, "the rest": 7}, "states_at_the_fermi_level_per_eV_per_atom_of_its_element": {"Hf 5d": 0.5, "Si 3p": 0.12}}, "structure": {"cell": {"a": 8.114, "c": 5.555}, "sites": [["Hf", "4d", "1/3", "2/3", 0], ["Hf", "6g", 0.271, 0, 0.25], ["Si", "2b", 0, 0, 0], ["Si", "6g", 0.606, 0, 0.25]], "relaxed_in": "r²SCAN", "starting_structure": "a calculated one from the Open Quantum Materials Database"}, "ground_state": {"method": "r²SCAN", "program": "our DFT code", "energy_above_hull_meV_per_atom": 91, "magnetic_order": "none"}, "notes_on_the_results": {"notes": ["Within 1.5 eV of the Fermi level the density of states, per eV and atom and averaged over about 0.1 eV, is highest (0.86) at −0.55 eV. Within 1.5 eV of the Fermi level it is lowest (0.23) at +0.80 eV.", "The remaining notes are on the crystal's structure and ground state.", "Another structure of this formula, one from the Materials Project in space group P4_12_12, lies 85 meV per atom below the crystal."]}, "run_times": {"this_property": ["Our DFT code, r²SCAN single point with density of states (18 atoms, 175 k-points, 1,200-point k-mesh for the density of states): 38 s on 16 vCPUs (Intel Xeon)."]}}